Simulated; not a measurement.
{"formula": "Cr2Te3", "space_group": "P-31c", "property": "surface energy and work function", "of": {"face": "(1 0 -1 0)", "termination": "half a plane of Cr2Te4, with Cr3Te4 at 1.99 Å beneath it as cut"}, "method": {"name": "r²SCAN on a slab", "program": "dft", "known_error": "In our r²SCAN tests on four faces of Fe and Ni, work functions were 0.25 to 1.0 eV too low, and Fe's mean surface energy matched measurement; other magnets' are untested."}, "notes": ["The slab was started in the crystal's magnetic order, and no other was tried at the face.", "The surface stress is rough: in our test on one face of a metal, it went from 0.8 to 1.9 N/m with the mesh and the thickness.", "The moments are sizes, for each element's outermost atoms, however deep those lie. Each is within a sphere whose radius is about 0.4 of its atom's shortest bond, so a change in that bond at the face changes the value by that alone.", "The cut leaves half of one plane on each side, and a face that ends in a whole plane can have very different values.", "The cut breaks 11.6 Cr–Te (2.73 to 2.78 Å) bonds per nm², for the two new faces together.", "The slab is bare and stoichiometric. A learned potential (PET-OMat) chose its cut and starting positions, from which r²SCAN relaxed it. A reconstruction may have been missed, and no other thickness was tried.", "The values leave out spin–orbit coupling.", "The remaining notes are on the crystal's structure and ground state.", "r²SCAN can give a metal moments that are too large, or that the real one lacks, and can choose the wrong order.", "r²SCAN's large moments on Cr made several metals' volumes over 5% too large in our tests."], "caution": "The crystal's structure or ground state is in some doubt; see the notes after the results.", "values": {"surface_energy_J_per_m2": 0.63, "work_function_eV": 5.11, "tensile_surface_stress_averaged_over_directions_N_per_m": 0.2, "outer_atoms_move_out_from_slab_middle_A": {"Te": {"least": -0.04, "greatest": 0.1}, "Cr": -0.41}, "moment_within_spheres_of_topmost_atoms_μB": {"Cr": 3.3}, "their_moment_within_spheres_in_the_crystal_μB": {"Cr": 3.21}}, "structure": {"cell": {"a": 6.898, "c": 12.491}, "sites": [["Cr", "2b", 0, 0, 0], ["Cr", "2c", "1/3", "2/3", 0.25], ["Cr", "4f", "1/3", "2/3", -0.0086], ["Te", "12i", -0.0079, 0.3289, 0.6208]], "relaxed_in": "r²SCAN", "starting_structure": "a measured one from the Crystallography Open Database", "slab": {"atoms": 40, "thickness_A": 11.9, "surface_cell": {"a": 6.9, "b": 12.49, "gamma": 90.0}}}, "ground_state": {"method": "r²SCAN", "program": "dft", "energy_above_hull_meV_per_atom": 0, "magnetic_order": "ferromagnetic"}, "notes_on_the_results": {"notes": ["The remaining notes are on the crystal's structure and ground state.", "Its volume ends 6% larger than in the measured structure from which it began, which is beyond the usual error."]}, "run_times": {"this_property": ["The learned potential PET-OMat, first guess at the structure, which DFT may not use (20 atoms): 9 s on 4 vCPUs (AMD EPYC).", "The learned potential PET-OMat, screening and relaxations of candidate slabs, 3 runs (at most 96 atoms): from 54 s (1 face) to 4.1 min (12 faces) on 16 vCPUs (AMD EPYC), summing to 6.7 min.", "r²SCAN relaxation in a fixed cell (20 atoms, 36 k-points, spin-polarised, cell with vacuum, 4 steps): 45 s on 16 vCPUs (AMD EPYC).", "r²SCAN relaxation in a fixed cell (40 atoms, 24 k-points, spin-polarised, cell with vacuum, 5 steps): 10 s on one H100 GPU.", "r²SCAN single point, 2 runs (20 atoms, spin-polarised): 2.1 min (384 k-points) and 2.7 min (64 k-points, cell with vacuum) on 4 vCPUs.", "r²SCAN single point, 2 runs (40 atoms, spin-polarised): 4.0 min (240 k-points) and 4.3 min (40 k-points, cell with vacuum) on 16 vCPUs.", "r²SCAN relaxation in a fixed cell, 3 runs (spin-polarised, cell with vacuum, 6 steps): from 3.3 min (40 atoms, 18 k-points) to 6.7 min (80 atoms, 9 k-points) on 16 vCPUs (AMD EPYC), summing to 15 min.", "r²SCAN single point, 6 runs (spin-polarised): from 2.9 min (20 atoms, 416 k-points) to 5.4 min (80 atoms, 16 k-points, cell with vacuum) on 16 vCPUs, summing to 23 min.", "Together these used 15 vCPU-hours and 10 s of an H100.", "These runs were for 5 cuts of its faces together."]}}